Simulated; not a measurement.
{"series": "Rh at charge +3 in amorphous films", "what_changes": "the film", "about": "These values are gathered from the members' own records, and the series may have further members that aren't given here. A pair of members is compared in the methods that have both. The methods disagree on it if two put it in opposite orders, each by more than any stated margin, and it's otherwise too close to tell if one is within that margin. Signs are counted likewise. A percentage is null where the mean size is within the margin. Agreement between methods doesn't show that they're right.", "quantities": [{"quantity": "the barrier to moving 10 Å from the lowest site, in eV", "methods_and_checks": ["Plane-wave PAW DFT, at Γ, as means over one to four periodic amorphous cells. The cells were quenched by a learned potential, or built by bond switching with an assumed chemistry and annealed by one, and then relaxed by DFT. r²SCAN found the structures. The other methods are single points at its lowest sites and its one or two highest tops, and may themselves prefer others. DD-PBE0 is PBE0 with 1/ε∞ of exact exchange. The guest is one added atom, and a charge is the whole cell's. The barriers missed their check, as singly charged ions' barriers in SiO₂ and As₂Se₃ were about a quarter too low, and most other films and charges are unchecked. Cells scatter by about 20%, and barriers over 2.8 eV are usually too high, as lower chains are missed."], "members": [{"member": "amorphous InGaZnO₄", "note": "Some have doubts on their state or path.", "r²SCAN": 3.98, "r²SCAN+rVV10": 3.98, "PBEsol": 3.74, "HSE06": 4.18, "DD-PBE0": 4.2}, {"member": "amorphous In₂O₃", "note": "Some have doubts on their state or path.", "r²SCAN": 3.65, "r²SCAN+rVV10": 3.61, "PBEsol": 3.72, "HSE06": 3.91, "DD-PBE0": 3.89}, {"member": "amorphous Nb₂O₅", "r²SCAN": 2.61, "r²SCAN+rVV10": 2.62, "PBEsol": 2.55, "DD-PBE0": 2.73}, {"member": "amorphous SnO₂", "note": "Some have doubts on their state or path.", "r²SCAN": 4.23, "r²SCAN+rVV10": 4.27, "PBEsol": 4.29, "HSE06": 4.21, "DD-PBE0": 4.21}, {"member": "amorphous Ta₃N₅", "note": "Some have doubts on their state or path.", "r²SCAN": 3.0, "r²SCAN+rVV10": 2.98, "PBEsol": 2.47, "HSE06": 3.03, "DD-PBE0": 2.79}, {"member": "amorphous TiO₂", "r²SCAN": 3.26, "r²SCAN+rVV10": 3.27, "PBEsol": 3.06, "HSE06": 3.39, "DD-PBE0": 3.3}, {"member": "amorphous ZnSnO₃", "note": "Some have doubts on their state or path.", "r²SCAN": 3.12, "r²SCAN+rVV10": 3.12, "PBEsol": 2.93, "HSE06": 3.34, "DD-PBE0": 3.33}]}]}